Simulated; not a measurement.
{"formula": "La4SnPSe2", "space_group": "P2/m", "property": "orbital make-up of the electronic states", "method": {"name": "r²SCAN+rVV10, with Löwdin's projections of the states", "program": "our DFT code", "known_error": "In our tests on 61 crystals, our DFT code and VASP agreed within 0.05 eV on a centre and 1 point on a share nine times in ten, but another choice of orbitals often changes a share by 10 to 60% of itself, and typically moves a centre by 0.1 eV, or by 0.3 for an early metal's d and 0.7 for a metal's p."}, "notes": ["Our DFT code projects the states on free atoms' orbitals, made orthogonal by Löwdin's method, and our own script averages over energy, so counts and shares are approximate.", "A shell's centre is the mean energy of the middle 80% of its filled states, over all its element's atoms, and its marks are the means around their 10% and 90% points. Its count includes its share of the bonds, so a formally empty shell has one too.", "Energies are from the Fermi level, and states are counted down to −12 eV, or −17 for La 5d, Sn 5s, Sn 5p, P 3p and Se 4p. A shell may have gaps between its marks, so its centre is a mean and needn't be a level. Weight in a distant band can pull a mark far out, and the centre too.", "Densities of states are of both spins, and are converged to about 5%, except beside narrow peaks and in dips. Those at the Fermi level are averaged over about 0.1 eV, so beside a steep edge they take in its tail.", "The rest of the states lies in shells that aren't named, such as most elements' outer s, or in no orbital, as between the atoms. Most metals' empty p shells aren't projected on, so their neighbours' counts and shares take in part of that weight.", "The d shell of La is wide enough to take in part of the neighbours' states, so its weight in the filled states and at the Fermi level can be too high.", "The f shell of La is empty in the free atom, so its count is mixed in from other states, and its weight in the filled states and at the Fermi level depends much on the projection.", "These states are calculated without spin–orbit coupling, which would split Se 4p and Sn 5p."], "structure": {"cell": {"a": 7.598, "b": 4.398, "c": 7.619, "beta": 109.51}, "sites": [["La", "2m", 0.2406, 0, 0.7382], ["La", "2n", 0.2489, 0.5, 0.2587], ["Sn", "1a", 0, 0, 0], ["P", "1f", 0, 0.5, 0.5], ["Se", "1e", 0.5, 0.5, 0], ["Se", "1g", 0.5, 0, 0.5]], "relaxed_in": "r²SCAN+rVV10", "starting_structure": "a calculated one from the Alexandria database"}, "values": {"filled_shells": {"La 5d": {"electrons_per_atom": 2.0, "centre_eV": null, "lower_mark_eV": null, "upper_mark_eV": -0.7}, "La 4f": {"electrons_per_atom": 0.2, "centre_eV": -2.04, "lower_mark_eV": -4.4, "upper_mark_eV": -0.3}, "Sn 5s": {"electrons_per_atom": 1.3, "centre_eV": -6.83, "lower_mark_eV": -7.0, "upper_mark_eV": -5.8}, "Sn 5p": {"electrons_per_atom": 2.9, "centre_eV": -1.25, "lower_mark_eV": -2.2, "upper_mark_eV": -0.8}, "P 3p": {"electrons_per_atom": 3.8, "centre_eV": -2.48, "lower_mark_eV": -3.1, "upper_mark_eV": -2.1}, "Se 4p": {"electrons_per_atom": 4.5, "centre_eV": -4.02, "lower_mark_eV": -4.6, "upper_mark_eV": -3.1}}, "states_at_the_fermi_level_per_eV_per_atom": 0.32, "mean_states_per_eV_per_atom_in_ranges_from_the_fermi_level": {"−1.5 to 0 eV": 0.53, "−0.3 to 0 eV": 0.29, "0 to 0.3 eV": 0.42, "0 to 1.5 eV": 0.72}, "shares_at_the_fermi_level_percent": {"La 5d": 70, "La 4f": 11, "Sn 5p": 8, "Se 4p": 4, "P 3p": 2, "the rest": 4}, "states_at_the_fermi_level_per_eV_per_atom_of_its_element": {"La 5d": 0.45, "La 4f": 0.073, "Sn 5s": 0.001, "Sn 5p": 0.19, "P 3p": 0.052, "Se 4p": 0.052}}, "ground_state": {"method": "r²SCAN+rVV10", "program": "our DFT code", "energy_above_hull_meV_per_atom": 44, "magnetic_order": "none"}, "notes_on_the_results": {"notes": ["Part of La 5d lies far down, among the s bands, which pull its lower mark down to −7.7 eV, and can pull its centre too, which comes out at −2.71 eV, so neither is given as a value.", "Within 1.5 eV of the Fermi level the density of states, per eV and atom and averaged over about 0.1 eV, is highest (1.42) at the upper end of that range. Within 1.5 eV of the Fermi level it is lowest (0.13) at −0.45 eV."]}, "run_times": {"this_property": ["Our DFT code, r²SCAN+rVV10 single point with density of states (8 atoms, 200 k-points, 1,215-point k-mesh for the density of states): 36 s on 16 vCPUs (AMD EPYC)."]}}